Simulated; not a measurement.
{"formula": "C16H15ClN2OS", "space_group": "P-1", "property": "spin–orbit splittings at the band edges", "method": {"name": "r²SCAN with spin–orbit coupling", "program": "dft", "known_error": "In our tests on 11 semiconductors with no atom heavier than tellurium, r²SCAN's split-off energies were typically 5% under the measured ones (in Carrier and Wei, arXiv:cond-mat/0403409), while its gaps are usually too narrow, and its spin splittings have had only one test against measurement (Sakano et al., arXiv:1205.3005)."}, "notes": ["The bands, and so the gap, were made self-consistent with spin–orbit coupling, with no atom moved.", "The crystal has an inversion, which with time reversal keeps every level twofold, so no band's spins are split.", "Coordinates of k are in the reciprocal axes of the conventional cell.", "The remaining notes are on the crystal's structure and ground state.", "In a crystal of molecules, the gap in r²SCAN+rVV10 was typically 35 to 45% narrower than by G₀W₀ in our tests."], "structure": {"cell": {"a": 8.015, "b": 8.974, "c": 10.453, "alpha": 93.72, "beta": 93.21, "gamma": 100.23}, "sites": [["C", "2i", 0.0118, 0.3002, 0.0123], ["C", "2i", 0.0499, 0.0658, 0.8309], ["C", "2i", 0.0719, 0.9414, 0.7347], ["C", "2i", 0.1104, 0.9156, 0.1315], ["C", "2i", 0.1191, 0.4052, 0.6635], ["C", "2i", 0.1245, 0.3765, 0.5316], ["C", "2i", 0.1305, 0.8001, 0.0414], ["C", "2i", 0.172, 0.2849, 0.9751], ["C", "2i", 0.1929, 0.1695, 0.8849], ["C", "2i", 0.2272, 0.528, 0.7282], ["C", "2i", 0.2397, 0.4726, 0.4661], ["C", "2i", 0.3299, 0.0205, 0.3006], ["C", "2i", 0.3408, 0.6249, 0.6611], ["C", "2i", 0.3489, 0.5959, 0.5289], ["C", "2i", 0.3668, 0.1569, 0.8444], ["C", "2i", 0.4568, 0.7523, 0.7352], ["H", "2i", -0.0014, 0.3904, 0.0828], ["H", "2i", 0.0425, 0.145, 0.281], ["H", "2i", 0.0281, 0.331, 0.7142], ["H", "2i", 0.0393, 0.2813, 0.4807], ["H", "2i", 0.1033, 0.9863, 0.6423], ["H", "2i", 0.1758, 0.8862, 0.7673], ["H", "2i", 0.2263, 0.5501, 0.8311], ["H", "2i", 0.2569, 0.79, 0.0141], ["H", "2i", 0.2837, 0.3637, 0.0162], ["H", "2i", 0.3216, 0.0953, 0.1243], ["H", "2i", 0.3704, 0.151, 0.7397], ["H", "2i", 0.4058, 0.0533, 0.876], ["H", "2i", 0.4397, 0.665, 0.4745], ["H", "2i", 0.461, 0.2535, 0.8851], ["H", "2i", 0.4764, 0.8751, 0.5741], ["O", "2i", 0.4857, 0.7545, 0.8522], ["N", "2i", 0.2596, 0.0189, 0.1818], ["N", "2i", 0.4691, 0.1334, 0.3365], ["S", "2i", 0.2586, 0.8986, 0.4084], ["Cl", "2i", 0.248, 0.4396, 0.3014]], "relaxed_in": "r²SCAN+rVV10", "starting_structure": "a measured one from the Crystallography Open Database"}, "values": {"r²SCAN_gap_without_the_coupling_eV": 2.61, "r²SCAN_gap_with_the_coupling_eV": 2.61, "valence_top_at": "zone-boundary point k = (−0.5, 0.5, 0.5)", "conduction_bottom_at": "near k = (−0.24, 0.36, 0.23)", "valence_spin_splitting_meV": 0, "valence_spin_splitting_coefficient_α_eV_Å": 0, "conduction_spin_splitting_meV": 0, "conduction_spin_splitting_coefficient_α_eV_Å": 0}, "ground_state": {"method": "r²SCAN+rVV10", "program": "dft", "energy_above_hull_meV_per_atom": 199, "magnetic_order": "none"}, "notes_on_the_results": {"notes": ["Without the coupling, neither edge is a threefold level that lies clear of the other bands, so no split-off energy is given.", "The remaining notes are on the crystal's structure and ground state.", "Its volume ends 6% smaller than in the measured structure from which it began. The calculation leaves out thermal and zero-point expansion."]}, "run_times": {"this_property": ["r²SCAN single point, 2 runs (72 atoms): 8 s (18 k-points) and 17 s (60 k-points) on 16 vCPUs (AMD EPYC).", "r²SCAN single point with band energies, 3 runs (72 atoms, 18 k-points): from 11 s (bands at 15 k-points) to 35 s (bands at 52 k-points) on 16 vCPUs, summing to 68 s.", "r²SCAN+SOC single point with band energies (72 atoms, 18 k-points, with a search for the band edges over many further k-points): 26 s on 16 vCPUs (AMD EPYC).", "Together these used 32 vCPU-minutes."]}}